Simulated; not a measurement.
{"formula": "Pd5Cu7", "space_group": "C2/m", "property": "plasma frequency and Fermi velocity", "method": {"name": "r²SCAN", "program": "The DFT code and BoltzTraP2 26.3.1", "known_error": "In our tests on 28 metals, its plasma frequencies missed the measured ones by 13% in the median and were mostly too high, most of all in the magnets Fe and FeSn, at 1.7 and 2.6 times the measured."}, "notes": ["BoltzTraP2 interpolated the bands from 2752 irreducible k-points. The sums over the Fermi surface are at 300 K, without spin–orbit coupling. The plasma frequency is Drude's, unscreened. All electrons are taken to have one mean free path λ, which isn't calculated. Correlations that make electrons heavier are left out."], "structure": {"cell": {"a": 13.414, "b": 2.71, "c": 9.781, "beta": 118.34}, "sites": [["Pd", "2a", 0, 0, 0], ["Pd", "4i", 0.16, 0, 0.4923], ["Pd", "4i", 0.298, 0, 0.2416], ["Cu", "2d", 0, 0.5, 0.5], ["Cu", "4i", 0.033, 0, 0.7532], ["Cu", "4i", 0.3343, 0, 0.0051], ["Cu", "4i", 0.3688, 0, 0.7519]], "relaxed_in": "r²SCAN", "starting_structure": "a calculated one from the Alexandria database"}, "values": {"plasma_frequency_eV": 5.84, "rms_fermi_velocity_1e5_m_per_s": 7.37, "resistivity_times_mean_free_path_1e-16_ohm_m2": 10.8, "lowest_plasma_frequency_eV": 5.27, "highest_plasma_frequency_eV": 6.49, "resistivity_times_mean_free_path_along_best_axis_1e-16_ohm_m2": 8.24, "resistivity_times_mean_free_path_along_worst_axis_1e-16_ohm_m2": 13.7}, "ground_state": {"method": "r²SCAN", "program": "dft", "energy_above_hull_meV_per_atom": 33, "magnetic_order": "none"}, "notes_on_the_results": {"notes": ["The plasma frequency is 6.49 eV along b, 5.70 at 6° from a and 5.27 at 6° from the normal to the ab plane, with a root mean square of 5.84. On their own k-mesh, these sums have 0.31 states per eV and atom at the Fermi level.", "The resistivity times λ is 8.24 × 10⁻¹⁶ Ω m² along b, 12.0 at 16° from a and 13.7 at 16° from the normal to the ab plane, with a harmonic mean of 10.8.", "The remaining notes are on the crystal's structure and ground state.", "Another structure of this formula, one from Alexandria in space group C2/m too but with its atoms arranged differently, lies 12 meV per atom below the crystal."]}, "run_times": {"this_property": ["r²SCAN single point with band energies, 12 runs (12 atoms, 300 k-points): from 12 s (bands at 551 k-points) to 40 s (bands at 550 k-points) on 16 vCPUs, summing to 4.5 min.", "BoltzTraP2, band interpolation and Boltzmann transport, 4 runs (12 atoms, 12 bands): from 13 s (137 irreducible k-points) to 53 s (2,752 irreducible k-points) on 4 vCPUs (AMD EPYC), summing to 1.7 min.", "Together these used 78 vCPU-minutes."]}}